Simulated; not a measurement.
{"formula": "Pd2ZrIn", "space_group": "Fm-3m", "property": "relaxed structure and ground state", "method": {"name": "rev-vdW-DF2", "program": "VASP 6.6.1", "in_general": "The crystal is relaxed with density functional theory in VASP, a plane-wave PAW code, using rev-vdW-DF2, a nonlocal van der Waals functional, with spin. DFT starts from a learned potential's guess (PET-MAD or PET-OMat) where that lies near the starting structure, and from the starting structure too where the guess goes far. A few collinear magnetic orders are tried wherever a moment survives, and the relaxation keeps the starting symmetry unless such an order lowers it. All this is at 0 K, for perfectly ordered crystals, without zero-point energy, spin–orbit coupling or a Hubbard U. VASP gives the energies, forces and stresses, and our own optimiser moves the atoms and the cell, with the stress corrected for the finite cutoff."}, "values": {"volume_Å3_per_atom": 17.82, "density_g_per_cm3": 9.76, "formation_energy_eV_per_atom": -0.715, "band_gap_eV": 0.0, "magnetic_order": "none"}, "structure": {"cell": {"a": 6.582}, "sites": [["Pd", "8c", 0.25, 0.25, 0.25], ["Zr", "4a", 0, 0, 0], ["In", "4b", 0.5, 0.5, 0.5]], "relaxed_in": "rev-vdW-DF2", "starting_structure": "a calculated one from the Materials Cloud three-dimensional crystals database, as copied in the data set Massive Atomic Diversity", "before_relaxation": {"space_group": "Fm-3m", "cell": {"a": 6.531}, "sites": [["Pd", "8c", 0.25, 0.25, 0.25], ["Zr", "4a", 0, 0, 0], ["In", "4b", 0.5, 0.5, 0.5]]}}, "notes_on_the_results": {"notes": ["Relaxed Pd₂ZrIn: space group Fm-3m, 4 atoms in the primitive cell, 17.82 Å³ per atom, 9.76 g/cm³", "Neighbours: Pd has 4 In at 2.85 Å, 4 Zr at 2.85 Å and 6 Pd at 3.29 Å. Zr has 8 Pd at 2.85 Å and 6 In at 3.29 Å. In has 8 Pd at 2.85 Å and 6 Zr at 3.29 Å.", "Formation energy: −0.715 eV per atom, from fcc Pd (space group Fm-3m, ferromagnetic in rev-vdW-DF2, unlike the real metal), hcp Zr (space group P6_3/mmc) and tetragonal In (space group I4/mmm).", "Magnetism: no moments. No lower state came from starting with parallel spins.", "Band gap (rev-vdW-DF2): none, so it is a metal. The density of states at the Fermi level, averaged over about 0.1 eV, is 0.71 per eV per atom."]}, "run_times": {"this_calculation": ["VASP, rev-vdW-DF2 single point, 3 runs (4 atoms, light settings): from 26 s (4×4×4 k-mesh, spin-polarised) to 45 s (7×7×7 k-mesh, spin-polarised) on 16 vCPUs (AMD EPYC), summing to 98 s.", "The learned potential PET-OMat, finite-difference Hessian to precondition DFT's relaxation, 2 runs (4 atoms): 7 to 10 s each on 4 vCPUs (Intel Xeon).", "VASP, rev-vdW-DF2 relaxation, 2 runs (4 atoms, 3 steps): 69 s (7×7×7 k-mesh) and 2.6 min (12×12×12 k-mesh) on 16 vCPUs.", "VASP, rev-vdW-DF2 single point with band energies (4 atoms, 9×9×9 k-mesh, bands at 72 k-points): 77 s on 16 vCPUs (AMD EPYC).", "Together these used 1.8 vCPU-hours."]}}